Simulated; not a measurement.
{"material": "amorphous InGaZnO₄", "defect": "Zr in place of In", "method": "These results are calculated by density functional theory, in the hybrid HSE06 unless a key names another functional. The film is modelled by 6 periodic cells, with no surface, which were chosen from 8 for a low energy and a wide gap. First the learned potential PET-MAD-S 1.6 quenched them from the melt at about 60 K/ps, with springs to keep hot anions from pairing. r²SCAN then aged each by keeping whichever of over 100 local disturbances lowered it, and r²SCAN+rVV10 relaxed it to zero stress. Plain r²SCAN then relaxed its atoms once more. Each site is a random In atom of a cell. The film only relaxes about the defect, and isn't melted or annealed with it, so an impurity that was there during growth may be bonded otherwise. Our plane-wave PAW DFT code relaxed each charge at fixed volume and spin, first in r²SCAN (500 eV) from distorted starts and from the neighbouring charges' structures, and then in HSE06 (450 eV) from the best of those, at the k-point (¼, ¼, ¼), with Γ too for the band edges. Spin–orbit coupling and zero-point motion are left out. Charged cells have Kumagai and Oba's correction, and vertical levels that of Gake et al., both in our own code, with the film's dielectric constants from perturbation theory in r²SCAN, at Γ in one to three of its cells.", "known_error": "In our tests, mostly on vacancies, H and main-group guests in oxides and nitrides, a site's thermodynamic level in HSE06 moved by 0.05 eV in VASP at the same structures (root mean square), by 0.2 in a cell four times as large, and by 0.2 with 60% more starts, which moved a mean of six sites by 0.1. Most hardly moved, and a few by 1 eV or more. Those starts moved HSE06's vertical levels by 0.4 eV, and formation energies in both HSE06 and r²SCAN by 0.2, apart from two sites in Si₃N₄. Where we compared them, HSE06's gaps of such cells lay from about 1.5 eV under measured ones (SiO₂ and AlN) to about 1 over (Nb₂O₅), so whether a level near an edge is in a real film's gap isn't settled.", "check_against_measurements": "In HSE06, eleven vertical levels in amorphous oxides were 0.9 eV from measured absorption, photoemission and detrapping energies (root mean square), which misses our bar of 0.6, though an absorption also has the attraction that these leave out. The error in a change was 1.2 eV, against 2.1 for predicting none. HSE06's thermodynamic levels in two silicate glasses failed against redox potentials in melts: under 80% of pairs were in order, and changes were worse than predicting none. A melt compensates each charge and these cells don't, and the errors follow the defect's charge, by about 1 eV for each unit.", "definitions": "A level is the Fermi level at which two relaxed charges are equal in energy, whatever barrier lies between them. A vertical level keeps the atoms of its first charge, and has no attraction between electron and hole. Each method's edges are its own highest filled and lowest empty levels of the same cell with nothing added. They can be tail states, and they and the film's own traps can lie on the miscoordinated atoms that a fast quench leaves. U is the level at which a charge gains an electron less that at which it loses one. It is given only at sites where every carrier is on or beside the defect, and the spin on the Zr changes in both steps with no bond between anions made or broken, so its mean needn't be the difference of the mean levels. A carrier counts as spread if under about half of it lies in a sphere of 15 atoms' volume. So small a cell can't hold a shallow, hydrogen-like state. A state with no unpaired electron is spin-restricted. Each method has its own state of each charge, which is the lowest that it found, except that one with a spread carrier has to be 0.7 eV lower to count, and one with a carrier trapped elsewhere 0.5 eV. Charges that weren't tried can be lower, as the film itself can trap further carriers. A bond is any contact within 0.45 Å of the covalent radii's sum that no third atom bridges at over 80°. Formation energies have the Fermi level at the method's own valence edge, and exchange atoms with ω-Zr and tetragonal In. They leave out what the glass itself gained, where undoing the defect shows a gain. If the Zr held all the change, its formal valence would be the charge plus 3. An atom's spin or share is that in its Voronoi cell.", "charges_tried": ["+1", "0", "−1"], "site": "1 of 6", "place_angstrom": [-0.2, 1.94, 5.29], "bonds_of_the_In_that_was_there_in_r2scan": "O at 2.07, O at 2.15, O at 2.18, O at 2.23, O at 2.24, O at 2.27 Å", "the_host_cells_atoms_by_number_of_bonds_in_r2scan": {"Ga": {"4": 6, "5": 8, "6": 1}, "In": {"5": 6, "6": 9}, "O": {"2": 1, "3": 20, "4": 38, "5": 1}, "Zn": {"4": 11, "5": 3, "6": 1}}, "structure_before_relaxing_made_from_the_r2scan_host": {"lattice_angstrom": [[10.942, -0.154, -0.306], [-0.154, 10.827, 0.158], [-0.302, 0.157, 10.75]], "positions_angstrom": {"Ga1": [3.92, 10.62, 8.98], "Ga2": [4.67, 2.75, 1.48], "Ga3": [8.18, 0.43, 5.32], "Ga4": [5.01, 9.77, 6.33], "Ga5": [0.41, 10.18, 9.8], "Ga6": [4.98, 7.7, 8.51], "Ga7": [7.88, 6.59, 10.1], "Ga8": [2.89, 10.76, 1.01], "Ga9": [5.82, 5.01, 3.67], "Ga10": [0.45, 5.38, 10.34], "Ga11": [8.26, 3.6, 6.56], "Ga12": [8.92, 6.56, 2.73], "Ga13": [6.26, 7.88, 3.9], "Ga14": [7.44, 6.81, 6.64], "Ga15": [8.37, 9.06, 1.46], "In16": [5.55, 2.37, 5.08], "In17": [5.66, 10.84, 2.97], "In18": [5.35, 5.43, 0.11], "In19": [1.69, 7.91, 7.05], "In20": [1.86, 0.28, 6.72], "In21": [2.35, 1.67, 3.27], "In22": [3.07, 6.03, 2.58], "In23": [0.12, 4.09, 2.6], "In24": [2.75, 7.51, -0.29], "In25": [2.45, 4.02, 5.53], "In26": [0.57, 8.9, 2.4], "In27": [7.82, 9.44, 8.82], "In28": [8.68, 3.73, 10.2], "In29": [10.15, 1.23, 0.97], "O30": [9.84, 9.07, 9.24], "O31": [10.08, 5.34, 3.38], "O32": [4.79, 6.64, 4.02], "O33": [7.09, 9.92, 10.76], "O34": [3.82, 6.34, 9.24], "O35": [3.52, 3.52, 7.54], "O36": [9.29, 3.31, 8.1], "O37": [1.39, 9.42, 11.23], "O38": [9.79, 8.13, 3.26], "O39": [4.58, 4.26, 5.17], "O40": [9.6, 5.67, 9.81], "O41": [1.33, 4.12, 9.21], "O42": [6.87, 3.57, 4.03], "O43": [8.33, 0.29, 7.45], "O44": [0.33, 1.56, 7.42], "O45": [2.93, 1.9, 1.26], "O46": [1.66, 6.07, 0.93], "O47": [4.3, 7.04, 1.15], "O48": [4.81, 9.42, 4.46], "O49": [6.53, 3.07, 7.01], "O50": [3.78, 11.0, 7.17], "O51": [2.11, 4.25, 3.4], "O52": [8.77, 2.26, 5.42], "O53": [2.21, -0.34, 2.62], "O54": [9.93, 10.03, 1.48], "O55": [2.04, 1.89, 5.3], "O56": [8.43, 5.36, 6.09], "O57": [6.29, 0.52, 5.81], "O58": [7.02, 4.96, 10.36], "O59": [2.82, 0.84, 9.75], "O60": [5.72, 6.28, 7.21], "O61": [6.14, 7.41, 10.08], "O62": [4.22, 3.69, 10.53], "O63": [6.76, 8.94, 2.45], "O64": [2.45, 5.96, 6.43], "O65": [1.06, 6.87, 9.0], "O66": [7.18, 8.17, 5.47], "O67": [4.83, 4.52, 2.15], "O68": [5.95, 9.24, 7.88], "O69": [6.26, 1.79, 1.43], "O70": [7.18, 6.3, 3.23], "O71": [4.48, 1.68, 3.42], "O72": [1.47, 9.47, 5.53], "O73": [0.13, 1.08, 10.25], "O74": [8.47, 7.42, 11.72], "O75": [7.66, 0.65, 3.5], "O76": [-0.36, 7.47, 6.56], "O77": [9.75, 10.63, 5.23], "O78": [3.97, 8.96, 9.68], "O79": [1.44, 9.65, 8.36], "O80": [11.18, 1.84, 2.84], "O81": [5.44, 1.08, 9.13], "O82": [4.58, 10.18, 1.33], "O83": [0.31, 4.06, 5.92], "O84": [2.0, 7.68, 3.3], "O85": [8.15, 7.33, 8.29], "O86": [9.11, 3.06, 1.6], "O87": [3.84, 8.24, 6.88], "O88": [8.72, 1.49, -0.64], "O89": [0.32, 3.55, 0.58], "Zn90": [0.23, 3.51, 7.78], "Zn91": [1.79, 2.4, -0.31], "Zn92": [9.68, 1.3, 8.42], "Zn93": [5.19, 4.44, 7.19], "Zn94": [7.72, 2.47, 2.73], "Zn95": [6.65, 0.99, 10.67], "Zn96": [2.66, 5.19, 8.29], "Zn97": [6.65, 1.21, 7.69], "Zn98": [10.31, 8.85, 5.02], "Zn99": [5.57, 8.6, 0.63], "Zn100": [10.29, 5.62, 5.32], "Zn101": [4.0, 2.49, 9.1], "Zn102": [2.89, 9.17, 4.14], "Zn103": [4.2, 6.64, 5.83], "Zn104": [10.15, 7.34, 8.29], "Zr105": [-0.2, 1.94, 5.29]}}, "gap_in_hse06_ev": 2.77, "gap_in_r2scan_ev": 1.57, "levels": [{"charges": "+1/0", "above_valence_edge_in_hse06_ev": null, "below_conduction_edge_in_hse06_ev": null, "notes_on_hse06": ["Here there is no value, as a carrier is spread over the cell at charge 0."]}, {"charges": "0/−1", "above_valence_edge_in_hse06_ev": null, "below_conduction_edge_in_hse06_ev": null, "notes_on_hse06": ["Here there is no value, as a carrier is spread over the cell at charge 0 and −1."]}], "states_in_hse06": [{"charge": "+1", "unpaired_electrons": 0, "lowest_of_the_charges_tried_at_fermi_levels": "throughout the gap", "formation_energy_in_r2scan_ev": -6.62, "correction_included_in_hse06_ev": 0.19, "bonds_of_the_added_Zr": "O at 2.00, O at 2.03, O at 2.10, O at 2.12, O at 2.21, O at 2.24 Å", "unpaired_electrons_tried_in_either_method": [0], "starts": {"HSE06": 1, "r²SCAN": 6}, "largest_force_ev_per_angstrom": 0.015}, {"charge": "0", "unpaired_electrons": 1, "carriers": "some spread over the cell", "bonds_of_the_added_Zr": "O at 2.00, O at 2.03, O at 2.11, O at 2.12, O at 2.21, O at 2.23 Å", "atoms_with_most_spin": [{"atom": "In26", "spin": 0.03, "from_the_added_atom_angstrom": 5.0, "bonds": "O at 2.08, O at 2.14, O at 2.17, O at 2.20, O at 2.23 Å"}], "unpaired_electrons_tried_in_either_method": [1], "starts": {"HSE06": 2, "r²SCAN": 7}, "largest_force_ev_per_angstrom": 0.016}, {"charge": "−1", "unpaired_electrons": 0, "carriers": "some spread over the cell", "bonds_of_the_added_Zr": "O at 2.00, O at 2.03, O at 2.11, O at 2.11, O at 2.20, O at 2.23 Å", "other_minima": [{"uncorrected_energy_over_this_in_hse06_ev": 0.8, "unpaired_electrons": 2}, {"uncorrected_energy_over_this_in_hse06_ev": 1.01, "unpaired_electrons": 2}], "unpaired_electrons_tried_in_either_method": [0, 2], "starts": {"HSE06": 4, "r²SCAN": 10}, "largest_force_ev_per_angstrom": 0.016}]}